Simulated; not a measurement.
{"formula": "PdGeTe4", "space_group": "P2/m", "property": "electric field gradients and quadrupole couplings", "method": {"name": "r²SCAN+rVV10", "program": "dft", "known_error": "In our tests on 74 crystals, 83 quadrupole couplings of various elements lay typically 10% from the measured ones, and within 25% four times in five, though small ones can be far off."}, "notes": ["The gradients are for atoms at rest. Vzz is the tensor's principal value of largest size. A coupling is the size of eQVzz/h, for the isotope's tabulated quadrupole moment Q (Stone, IAEA, INDC(NDS)-0833, 2021). A site's number counts its element's sites in the structure's order.", "Spin–orbit coupling is left out, which can move the gradients at and beside Te. In our tests it moved some heavy elements' by next to nothing, and Bi's in Bi₂Se₃ by over half."], "caution": "Some of these results are doubtful; see the notes after them.", "values": {"sites": {"Pd": {"Vzz_1e21_V_per_m2": null}, "Ge": {"Vzz_1e21_V_per_m2": -2.43, "asymmetry": 0.78, "Vzz_axis": "at 22° to its shortest bond (to Te)", "isotope": "73Ge", "quadrupole_coupling_size_MHz": 11.5, "highest_NQR_line_MHz": 1.82}, "Te1": {"Vzz_1e21_V_per_m2": 3.16, "asymmetry": 0.36}, "Te2": {"Vzz_1e21_V_per_m2": 9.91, "asymmetry": 0.54}}}, "structure": {"cell": {"a": 5.333, "b": 4.09, "c": 7.023, "beta": 90.07}, "sites": [["Pd", "1a", 0, 0, 0], ["Ge", "1f", 0, 0.5, 0.5], ["Te", "2m", 0.2886, 0, 0.6815], ["Te", "2n", 0.2742, 0.5, 0.1539]], "relaxed_in": "r²SCAN+rVV10", "starting_structure": "a calculated one from the Alexandria database"}, "ground_state": {"method": "r²SCAN+rVV10", "program": "dft", "energy_above_hull_meV_per_atom": 23, "magnetic_order": "none"}, "notes_on_the_results": {"notes": ["In 10²¹ V/m², Vzz comes out as +0.54 (asymmetry 0.05) at Pd. That isn't given as a value, since it changes much with the k-points.", "By Löwdin's projections, Ge's p orbital along the axis of Vzz holds 0.84 electrons, and the two across it 0.81 each on average. These counts move charge from anions to cations, so they compare only between sites with like neighbours, and to about 0.03 electron. In our tests an imbalance of under 0.2 electron followed the gradient poorly.", "At Te1 and Te2, a coarser mesh of k-points may change the gradient by up to a quarter, or by 0.04 × 10²¹ V/m² where it is small."]}, "run_times": {"this_property": ["r²SCAN+rVV10 single point with electric field gradients, 2 runs (6 atoms): 15 s (1,152 k-points) and 25 s (2,464 k-points) on 16 vCPUs (AMD EPYC).", "r²SCAN+rVV10 single point (6 atoms, 560 k-points): 15 s on 16 vCPUs (AMD EPYC).", "Together these used 15 vCPU-minutes."]}}